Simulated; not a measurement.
{"formula": "VRh3Pt12", "space_group": "P4/mmm", "property": "electric field gradients and quadrupole couplings", "method": {"name": "r²SCAN", "program": "dft", "known_error": "In our tests on 74 crystals, none a known magnet or with a U, 83 quadrupole couplings lay typically 10% from the measured ones, but small ones can be far off, and in four salts with nearly degenerate d orbitals Fe's Mössbauer splittings were mostly 1.6 to 3 times too large."}, "notes": ["Spin–orbit coupling is left out, which can move the gradients at and beside Pt. In our tests it moved some heavy elements' by next to nothing, and Bi's in Bi₂Se₃ by over half.", "The gradients are those of the magnetic state, whose order, uneven filling of the orbitals or slight distortion can give a site a gradient or an asymmetry that the structure's symmetry forbids.", "The remaining notes are on the crystal's structure and ground state.", "r²SCAN can give a metal moments that are too large, or that the real one lacks, and can choose the wrong order."], "caution": "Some of these results are doubtful; see the notes after them.", "values": {"sites": null}, "structure": {"cell": {"a": 3.901, "c": 15.653}, "sites": [["V", "1a", 0, 0, 0], ["Rh", "1b", 0, 0, 0.5], ["Rh", "2g", 0, 0, 0.2519], ["Pt", "1c", 0.5, 0.5, 0], ["Pt", "1d", 0.5, 0.5, 0.5], ["Pt", "2h", 0.5, 0.5, 0.248], ["Pt", "4i", 0, 0.5, 0.1219], ["Pt", "4i", 0, 0.5, 0.3749]], "relaxed_in": "r²SCAN", "starting_structure": "a calculated one from the Alexandria database"}, "ground_state": {"method": "r²SCAN", "program": "dft", "energy_above_hull_meV_per_atom": 32, "magnetic_order": "ferrimagnetic"}, "notes_on_the_results": {"notes": ["The gradients are for atoms at rest. Vzz is the tensor's principal value of largest size, in 10²¹ V/m², and η its asymmetry. A site's number counts its element's sites in the structure's order. None is given as a value, since a gradient at Pt didn't settle.", "At Pt1, Vzz = −7.50 along c and η = 0.", "The gradient at Pt2 didn't settle, since its Vzz of about −0.88 changes by 0.24 on a coarser mesh of k-points.", "The gradient at Pt3 didn't settle, since its Vzz of about +0.22 changes by 0.12 on a coarser mesh of k-points.", "At Pt4, Vzz = −3.23 at right angles to c and η = 0.30. A coarser mesh of k-points changes it by 5%.", "At Pt5, Vzz = −0.82 at right angles to c and η = 0.23. A coarser mesh of k-points changes it by 20%.", "By Löwdin's projections, Pt1's d orbitals hold 8.91 electrons, and dxy + dx²−y² − (dxz + dyz)/2 − dz² is +0.04, with z along the axis of Vzz; Pt4's d orbitals hold 8.93 electrons, and dxy + dx²−y² − (dxz + dyz)/2 − dz² is +0.04, with z along the axis of Vzz; Pt5's d orbitals hold 8.90 electrons, and dxy + dx²−y² − (dxz + dyz)/2 − dz² is −0.01, with z along the axis of Vzz. These counts move charge from anions to cations, so they compare only between sites with like neighbours, and to about 0.03 electron. A positive imbalance makes Vzz more positive, but uneven p orbitals, which aren't counted, often outweigh it.", "Vzz at other sites: V −1.41, Rh1 +0.70, Rh2 −0.50.", "At another element's site that isn't called unsure, a coarser mesh of k-points may change the gradient by up to a quarter, or by 0.04 × 10²¹ V/m² where it is small."]}, "run_times": {"this_property": ["r²SCAN single point with electric field gradients, 4 runs (16 atoms, spin-polarised, 800 eV cutoff): from 3.5 min to 5.7 min (both of those: 392 k-points) on 16 vCPUs (Intel Xeon), summing to 19 min.", "r²SCAN single point (16 atoms, 864 k-points, spin-polarised): 2.8 min on 16 vCPUs (Intel Xeon).", "Together these used 5.7 vCPU-hours."]}}